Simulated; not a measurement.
{"reaction": "[Cu(H₂O)₄]⁺ + C₂H₄N₄ ⇌ [Cu(C₂H₄N₄)(H₂O)₂]⁺ + 2 H₂O", "what": "Binding of C₂H₄N₄, to give Cu(I) with 1 × 3-amino-1,2,4-triazole, at a net charge of +1", "ligand": {"name": "3-amino-1,2,4-triazole", "as_a_neutral_molecule": "C₂H₄N₄", "SMILES_without_its_movable_protons,_and_with_its_donors_numbered": "c1[n:3]c(N)[n-:1][n:2]1"}, "about": "An equilibrium in water at 25 °C and infinite dilution, of the sort that decides what wet etches, cleans and polishes dissolve and keep in solution. A complex here has one central atom, and is given in its lowest form found, with whatever number of bound waters that has. Ions and ligands are crossed to fill series, so many of these species would really precipitate, polymerise or react further, or form too slowly to be seen, and none of that is considered.", "series": ["Binding of C₂H₄N₄, to give M(I) with 1 × 3-amino-1,2,4-triazole, at a net charge of +1", "Binding of L, with a charge of 0, to give Cu(I) with 1 × L, at a net charge of +1", "Binding of C₂H₄N₄, to give Cu(I) with n × 3-amino-1,2,4-triazole, at a net charge of +1"], "method": {"solvent": "There are two models of the water, both inside a continuum. The fuller one gives each solute 12 explicit outer waters, beyond any that are bound to its centre. The other has no outer waters. The continuum has no hydrogen bonds, and hydrates small or highly charged ions too weakly, so without outer waters a reaction that neutralises charge is often too favourable by many powers of ten.", "structures": "The learned potential OrbMol-v2, with a cheap continuum and corrections from DFT, searched the number of bound waters, the donors, the protons' places, the shape and the conformation. The lowest forms were then relaxed in B3LYP-D4 by PySCF, in C-PCM water with SMD's radii, with def2-SVP on H to F, def2-TZVP on heavier atoms (less the main groups' f functions), and diffuse functions on N, chalcogens and halogens. They were ranked by their free energy in ωB97M-V, the main method, less 8 kJ/mol for each bound water, which is our estimate of its gain from outer waters. The lowest was given outer waters, as were any close second and any likely form with one or two more bound waters, which may last only among outer ones. The lowest of those was then taken, by that method and the potential's vibrations, or by DFT's own where those were in doubt. It's used in every method. The model with no outer waters uses the form from which that cluster was begun, which needn't be its own lowest. Except under its clusters, a species is described below as it is with no outer waters.", "outer_waters": "The learned potential searched about 250 arrangements of the outer waters on that form, and B3LYP-D4 relaxed the whole of the likeliest cluster in which the solute keeps its protons and ligands. Its vibrations are from one-sided differences of DFT's forces, less the potential's estimate of their anharmonic error. A solute X has the chemical potential of X(H₂O)₁₂, less that of (H₂O)₁₂ at a twelfth of the liquid's concentration. One minimum so stands for the liquid's many arrangements. Bound waters may come off as it relaxes, which leaves more than 12 outer ones, and those further ones are subtracted at water's own chemical potential. The solute's conformation isn't searched again among the waters, so it may keep an inner hydrogen bond that they would really open. A free ligand, or an ion with only water's ligands, usually has the mean of two or three independent searches. Any CCSD(T) value with outer waters is ωB97M-V's, plus what CCSD(T) changes in the reaction without them, in which each proton is for this counted as H₃O⁺ less H₂O. There is none if a species has another form among the waters.", "free_energies": "All methods share the terms for nuclear motion: a rigid rotor with B3LYP-D4's unscaled harmonic vibrations, from differences of its forces, with Grimme's free-rotor entropy for modes under about 100 cm⁻¹. Small imaginary wavenumbers, which waters' nearly free turns often give, count as real. The terms include the spin's multiplicity and the symmetry number, which for a complex and its clusters is that of its donors on the nearest ideal polyhedron, halved if it's chiral and its ligand isn't. A linear complex has the whole molecule's, if that is larger. Other forms, conformers and orbital degeneracy aren't counted. Solutes are at 1 mol/L, and water is the pure liquid.", "energies": "Final energies are single points by PySCF, in the def2-TZVPD basis with density fitting, in SMD's continuum of water at 25 °C, with SMD18's radii for Br and I and at least 2 Å for each metal. Elements past Kr have def2's scalar-relativistic core potentials, and there is no other relativity, no spin–orbit coupling and no counterpoise correction. The second continuum is C-PCM, with 1.2 times the van der Waals radii (1.32 Å for H, and at least 2.4 Å for metals) and no surface tensions. The values in a vacuum are on the same structures. There most ions with two or more negative charges don't bind their last electrons, which only the basis holds in. CCSD(T) is a composite estimate of its basis limit in a vacuum, with ωB97M-V's solvation energy added: Hartree–Fock in quadruple zeta, MP2's correlation extrapolated from triple and quadruple zeta (both by PySCF), and Psi4's DLPNO-CCSD(T) less its local MP2 in triple zeta, with its normal cut-offs, but for a tight one on pairs and looser ones on triples. The bases are jun-cc-pV(n+d)Z for H, B to F and Al to Cl, cc-pwCVnZ for the d block, and aug-cc-pwCVnZ less its highest diffuse shell for the heavier p block, with core potentials from Cu on. The d block's outer cores and the heavier p block's d shells are correlated, and other cores are frozen. On 14 small reactions of ours, the local approximation was 0.014 eV (0.6% of their mean size) from canonical CCSD(T) on average, and at most 0.04 eV (3%), and bound every complex a little too weakly.", "water": "With outer waters, a water molecule's chemical potential is the step from (H₂O)₁₂ to (H₂O)₁₃, by the means of about 16 searches of each. Without them, it's that of one molecule in the continuum, at 55.34 mol/L.", "properties": "Charges, spins and Wiberg's bond orders are of ωB97M-V's orbitals in SMD, in intrinsic atomic orbitals that are built on the free atoms' Hartree–Fock orbitals. The frontier levels are that calculation's too, where the lowest empty one is often a diffuse state, and the dipole is about the centre of mass.", "tests": "Of 464 species that were searched again with twice the starts, 13 came out over 14 kJ/mol lower with outer waters, which is 2.5 powers of ten in a constant, and 13 as much higher. The largest fall was 25 kJ/mol. Of 925 searches of outer waters on ions that had several, 1 ended over 25 kJ/mol above their middle one, or the lower of two. Such a stray is left out, but wouldn't be noticed in a complex with a ligand, which nearly always has only one. In 189 reactions with no outer waters, ωB97M-V/def2-QZVPPD was 2.9 kJ/mol from the main method on average (4.2% of their free energies' mean size). In 189 reactions with no outer waters, ωB97M-V by Psi4 was 0.9 kJ/mol from the main method on average (1.3% of their free energies' mean size).", "runs": "The runs below include those on rival forms, whose warnings needn't apply to the forms that are used."}, "doubts": ["Some of these results are doubtful; see the notes after them."], "results": [{"model": "with 12 outer waters", "equation": "[Cu(H₂O)₄]⁺ + C₂H₄N₄ ⇌ [Cu(C₂H₄N₄)(H₂O)₂]⁺ + 2 H₂O", "known_error": "Against 553 binding constants that were measured, or follow from measured constants, ωB97M-V's values with 12 outer waters were 2.5 powers of ten off on average (50% of their mean size), with a mean error of +1.8. The other methods' average misses were: PBE0-D3(BJ) 3.3, r²SCAN-D4 2.9, CCSD(T) 2.5 (on 131). Between like-charged cases that differ only in the ion or the ligand, the 2741 changes were off by 67% of their measured mean size, and 92% of the 1754 of a power of ten or more had the right sign. Within one oxidation state, the 2708 changes were off by 67% of their measured mean size, and 92% of the 1736 of a power of ten or more had the right sign. The check of ωB97M-V, whose marks were 2 powers of ten, 50% and 85%, was missed. For the 270 with a ligand that we class, like this one, as binding by one donor, the mean error was +0.3, with a standard deviation of 1.9. For the 8 with this case's charges, the mean error was +0.3, with a standard deviation of 1.5. For the 5 with this ion, the mean error was −1.1, with a standard deviation of 1.3. Too few have this ligand to give an error for those.", "scatter": "Independent searches of one solute's outer waters scatter by about 6 kJ/mol, which here is a standard deviation of about 1.4 in the value.", "log₁₀ K of binding": {"ωB97M-V": 5.9, "PBE0-D3(BJ)": 5.3, "r²SCAN-D4": 6.9, "CCSD(T)": 8.4}, "agreement": "The 4 methods agree in sign, and span 3.1, or 53% of ωB97M-V's value. They share the structures and the model of the water, whose errors aren't in that spread."}, {"model": "with no outer waters", "equation": "[Cu(H₂O)₄]⁺ + C₂H₄N₄ ⇌ [Cu(C₂H₄N₄)(H₂O)₂]⁺ + 2 H₂O", "known_error": "Against 553 binding constants that were measured, or follow from measured constants, ωB97M-V's values with no outer waters were 9.3 powers of ten off on average (185% of their mean size), with a mean error of +9.3. The other methods' average misses were: PBE0-D3(BJ) 10.0, r²SCAN-D4 10.1, LC-ωPBE-D3(BJ) 10.4, CCSD(T) 9.1 (on 188). Between like-charged cases that differ only in the ion or the ligand, the 2741 changes were off by 121% of their measured mean size, and 93% of the 1754 of a power of ten or more had the right sign. Within one oxidation state, the 2708 changes were off by 120% of their measured mean size, and 93% of the 1736 of a power of ten or more had the right sign. The check of ωB97M-V, whose marks were 2 powers of ten, 50% and 85%, was missed. For the 270 with a ligand that we class, like this one, as binding by one donor, the mean error was +6.9, with a standard deviation of 5.1. For the 8 with this case's charges, the mean error was +3.2, with a standard deviation of 1.3. For the 5 with this ion, the mean error was +1.9, with a standard deviation of 2.8. Too few have this ligand to give an error for those.", "log₁₀ K of binding": {"ωB97M-V": 6.5, "PBE0-D3(BJ)": 8.0, "r²SCAN-D4": 8.5, "LC-ωPBE-D3(BJ)": 8.7, "CCSD(T)": 9.1}, "agreement": "The 5 methods agree in sign, and span 2.6, or 40% of ωB97M-V's value. They share the structures and the model of the water, whose errors aren't in that spread.", "in_another_continuum": {"ωB97M-V in C-PCM": 6.9}}], "free_energy's_parts_kJ_per_mol": {"ωB97M-V energy in a vacuum": -36.3, "ωB97M-V SMD solvation": -0.8, "B3LYP-D4 nuclear motion, with spin and symmetry": -0.3, "total with no outer waters": -37.4, "ωB97M-V change to the model with outer waters": 3.7, "total with 12 outer waters": -33.6}, "species": [{"species": "[Cu(H₂O)₄]⁺", "spin": "singlet", "coordination_number": 4, "shape": "tetrahedral", "bonds_to_the_centre": [{"donor": "H₂O", "B3LYP-D4_lengths_Å": [2.13, 2.135, 2.158, 2.171], "ωB97M-V_bond_orders": [0.12, 0.11, 0.1, 0.1]}], "ωB97M-V_charges_e": {"Cu": 0.76, "H₂O, on average": 0.06}, "most_positive_proton": {"on": "O", "ωB97M-V_charge_e": 0.43, "B3LYP-D4_bond_length_Å": 0.97}, "ωB97M-V_levels_eV": {"highest filled": -8.526, "lowest empty": 0.333}, "ωB97M-V_dipole_D": 4.19, "ωB97M-V_SMD_solvation_energy_kJ_per_mol": -285.2, "CCSD_T1_diagnostic": 0.0129, "B3LYP-D4_zero_point_energy_kJ_per_mol": 247.7, "B3LYP-D4_symmetric_stretch_of_the_bonds_to_the_centre_cm⁻¹": 277, "symmetry_number": 12, "searched": {"relaxations by the learned potential": 264, "constitutions ranked by DFT": 9, "forms that DFT began to relax": 6}, "other_forms": [{"form": "[Cu(H₂O)₃]⁺", "spin": "singlet", "shape": "T-shaped", "donors": {"H₂O": 3}, "free_energy_above_it_with_no_outer_waters_kJ_per_mol": {"ωB97M-V": -3.2, "PBE0-D3(BJ)": -3.8, "r²SCAN-D4": -4.4, "LC-ωPBE-D3(BJ)": -6.5}}, {"form": "[Cu(H₂O)₂]⁺", "spin": "singlet", "shape": "linear", "donors": {"H₂O": 2}, "free_energy_above_it_with_no_outer_waters_kJ_per_mol": {"ωB97M-V": -0.9, "PBE0-D3(BJ)": -2.3, "r²SCAN-D4": 0.8, "LC-ωPBE-D3(BJ)": -6.2}}], "forms_compared_with_outer_waters": {"about": "Each is from its own search, and as DFT left it. Their free energies are by ωB97M-V and the learned potential's vibrations, and are unsure by about 10 kJ/mol. ", "forms": [{"form": "[Cu(H₂O)₄]⁺", "spin": "singlet", "shape": "tetrahedral", "donors": {"H₂O": 4}, "free_energy_kJ_per_mol": 0}, {"form": "[Cu(H₂O)₃]⁺", "spin": "singlet", "shape": "trigonal planar", "donors": {"H₂O": 3}, "free_energy_kJ_per_mol": 6}]}, "its_clusters_with_outer_waters": [{"hydrogen_bonds_given_to_the_outer_waters": 8, "hydrogen_bonds_taken_from_them": 4, "ωB97M-V_charge_on_them_e": 0.31, "B3LYP-D4_bonds_to_the_centre_Å": {"H₂O": [2.062, 2.175, 2.176, 2.201]}, "ωB97M-V_chemical_potential_less_that_with_no_outer_waters_kJ_per_mol": -1.8}, {"hydrogen_bonds_given_to_the_outer_waters": 8, "hydrogen_bonds_taken_from_them": 4, "ωB97M-V_charge_on_them_e": 0.32, "B3LYP-D4_bonds_to_the_centre_Å": {"H₂O": [2.064, 2.183, 2.183, 2.208]}, "ωB97M-V_chemical_potential_less_that_with_no_outer_waters_kJ_per_mol": -3.8}]}, {"species": "C₂H₄N₄", "spin": "singlet", "the_ligands'_movable_protons_are_on": {"ring N (like atom 2)": 1}, "most_positive_proton": {"on": "N", "ωB97M-V_charge_e": 0.373, "B3LYP-D4_bond_length_Å": 1.018}, "ωB97M-V_most_negative_donor's_charge_e": -0.55, "ωB97M-V_levels_eV": {"highest filled": -8.644, "lowest empty": 1.263}, "ωB97M-V_dipole_D": 2.88, "ωB97M-V_SMD_solvation_energy_kJ_per_mol": -58.5, "CCSD_T1_diagnostic": 0.0147, "B3LYP-D4_zero_point_energy_kJ_per_mol": 200.9, "symmetry_number": 1, "searched": {"relaxations by the learned potential": 132, "constitutions ranked by DFT": 3, "forms that DFT began to relax": 3}, "other_forms": [{"form": "C₂H₄N₄", "spin": "singlet", "the_ligands'_movable_protons_are_on": {"ring N (like atom 1)": 1}, "free_energy_above_it_with_no_outer_waters_kJ_per_mol": {"ωB97M-V": -3.2, "PBE0-D3(BJ)": -3.6, "r²SCAN-D4": -3.1, "LC-ωPBE-D3(BJ)": -4.1}}], "forms_compared_with_outer_waters": {"about": "Each is from its own search, and as DFT left it. Their free energies are by ωB97M-V and the learned potential's vibrations, and are unsure by about 10 kJ/mol. ", "forms": [{"form": "C₂H₄N₄", "spin": "singlet", "the_ligands'_movable_protons_are_on": {"ring N (like atom 2)": 1}, "free_energy_kJ_per_mol": 0}, {"form": "C₂H₄N₄", "spin": "singlet", "the_ligands'_movable_protons_are_on": {"ring N (like atom 1)": 1}, "free_energy_kJ_per_mol": 2}]}, "its_clusters_with_outer_waters": [{"hydrogen_bonds_given_to_the_outer_waters": 2, "hydrogen_bonds_taken_from_them": 4, "ωB97M-V_charge_on_them_e": -0.15, "ωB97M-V_chemical_potential_less_that_with_no_outer_waters_kJ_per_mol": 20.0}, {"hydrogen_bonds_given_to_the_outer_waters": 2, "hydrogen_bonds_taken_from_them": 3, "ωB97M-V_charge_on_them_e": -0.11, "ωB97M-V_chemical_potential_less_that_with_no_outer_waters_kJ_per_mol": 19.8}, {"hydrogen_bonds_given_to_the_outer_waters": 1, "hydrogen_bonds_taken_from_them": 3, "ωB97M-V_charge_on_them_e": -0.14, "ωB97M-V_chemical_potential_less_that_with_no_outer_waters_kJ_per_mol": 10.2}]}, {"species": "[Cu(C₂H₄N₄)(H₂O)₂]⁺", "spin": "singlet", "coordination_number": 3, "shape": "T-shaped", "opposite_each_other": ["H₂O and ring N (like atom 3) of C₂H₄N₄"], "bonds_to_the_centre": [{"donor": "ring N (like atom 3) of C₂H₄N₄", "B3LYP-D4_lengths_Å": [1.906], "ωB97M-V_bond_orders": [0.28]}, {"donor": "H₂O", "B3LYP-D4_lengths_Å": [1.966, 2.388], "ωB97M-V_bond_orders": [0.17, 0.05]}], "ωB97M-V_charges_e": {"Cu": 0.72, "C₂H₄N₄": 0.12, "H₂O, on average": 0.08}, "the_ligands'_movable_protons_are_on": {"ring N (like atom 1)": 1}, "most_positive_proton": {"on": "O", "ωB97M-V_charge_e": 0.442, "B3LYP-D4_bond_length_Å": 0.971}, "ωB97M-V_levels_eV": {"highest filled": -8.922, "lowest empty": 0.531}, "ωB97M-V_dipole_D": 9.4, "ωB97M-V_SMD_solvation_energy_kJ_per_mol": -282.9, "CCSD_T1_diagnostic": 0.0163, "B3LYP-D4_zero_point_energy_kJ_per_mol": 331.5, "symmetry_number": 1, "searched": {"relaxations by the learned potential": 176, "constitutions ranked by DFT": 32, "forms that DFT began to relax": 9}, "other_forms": [{"form": "[Cu(C₂H₄N₄)(H₂O)]⁺", "spin": "singlet", "shape": "linear", "donors": {"ring N (like atom 3) of C₂H₄N₄": 1, "H₂O": 1}, "the_ligands'_movable_protons_are_on": {"ring N (like atom 1)": 1}, "free_energy_above_it_with_no_outer_waters_kJ_per_mol": {"ωB97M-V": -3.9, "PBE0-D3(BJ)": -4.4, "r²SCAN-D4": -0.1, "LC-ωPBE-D3(BJ)": -7.4}}, {"form": "[Cu(C₂H₄N₄)(H₂O)₂]⁺", "spin": "singlet", "shape": "T-shaped", "donors": {"ring N (like atom 3) of C₂H₄N₄": 1, "H₂O": 2}, "the_ligands'_movable_protons_are_on": {"ring N (like atom 2)": 1}, "free_energy_above_it_with_no_outer_waters_kJ_per_mol": {"ωB97M-V": 6.6, "PBE0-D3(BJ)": 7.0, "r²SCAN-D4": 5.7, "LC-ωPBE-D3(BJ)": 8.0}}], "B3LYP-D4_harmonic_wavenumbers_cm⁻¹": "34 69 86 119 138 155 160 184 191 248 282 286 304 344 402 429 458 532 580 625 645 756 760 899 984 1072 1098 1123 1237 1307 1355 1469 1557 1580 1583 1586 1676 3271 3434 3602 3648 3747 3758 3816 3837", "B3LYP-D4_atoms_Å": "Cu 0.000 0.000 0.000; C -0.883 -0.562 -2.767; N -0.081 0.137 -1.899; C 0.661 0.933 -2.698; N 1.574 1.831 -2.298; N 0.292 0.693 -3.972; N -0.690 -0.258 -4.025; H -1.611 -1.301 -2.437; H 2.181 2.267 -2.985; H 1.860 1.822 -1.316; O -0.256 -0.502 1.884; O 1.841 1.407 0.580; H 0.658 1.124 -4.818; H -0.056 0.203 2.522; H -1.131 -0.844 2.133; H 1.625 2.093 1.232; H 2.563 0.899 0.984", "forms_compared_with_outer_waters": {"about": "Each is from its own search, and as DFT left it. Their free energies are by ωB97M-V and the learned potential's vibrations, and are unsure by about 10 kJ/mol. ", "forms": [{"form": "[Cu(C₂H₄N₄)(H₂O)₂]⁺", "spin": "singlet", "shape": "T-shaped", "donors": {"ring N (like atom 3) of C₂H₄N₄": 1, "H₂O": 2}, "the_ligands'_movable_protons_are_on": {"ring N (like atom 1)": 1}, "free_energy_kJ_per_mol": 0}, {"form": "[Cu(C₂H₄N₄)(H₂O)₂]⁺", "spin": "singlet", "shape": "T-shaped", "donors": {"ring N (like atom 3) of C₂H₄N₄": 1, "H₂O": 2}, "the_ligands'_movable_protons_are_on": {"ring N (like atom 2)": 1}, "free_energy_kJ_per_mol": 7}]}, "its_clusters_with_outer_waters": [{"hydrogen_bonds_given_to_the_outer_waters": 7, "hydrogen_bonds_taken_from_them": 2, "ωB97M-V_charge_on_them_e": 0.3, "B3LYP-D4_bonds_to_the_centre_Å": {"ring N (like atom 3) of C₂H₄N₄": [1.937], "H₂O": [2.003, 2.349]}, "ωB97M-V_chemical_potential_less_that_with_no_outer_waters_kJ_per_mol": -0.5}], "the_first_cluster's_B3LYP-D4_atoms_Å": "Cu 0.000 0.000 0.000; C 0.332 -1.376 -2.645; N 0.415 -0.244 -1.876; C 0.826 0.704 -2.738; N 0.988 2.024 -2.437; N 0.974 0.146 -3.949; N 0.662 -1.182 -3.900; H 0.026 -2.343 -2.250; H 1.603 2.540 -3.074; H 1.202 2.181 -1.445; O -0.058 -0.661 1.890; O 1.482 2.094 0.481; H 1.321 0.596 -4.820; H -0.388 0.011 2.532; H -0.754 -1.366 1.924; H 0.846 2.504 1.109; H 2.084 1.521 1.011; O -1.787 1.517 0.142; H -1.424 2.219 0.726; H -1.896 1.942 -0.743; O -1.835 2.684 -2.349; H -2.045 3.630 -2.338; H -0.860 2.638 -2.477; O -1.402 1.077 3.573; H -2.258 0.801 3.168; H -1.486 0.934 4.527; O 3.616 3.690 -0.150; H 3.413 4.626 -0.295; H 2.756 3.245 0.057; O 3.590 -0.414 -0.948; H 3.550 -0.142 -0.001; H 2.665 -0.596 -1.179; O 2.134 1.467 -6.127; H 1.530 2.010 -6.655; H 2.585 2.100 -5.514; O -0.532 3.123 2.035; H -0.836 2.524 2.759; H -0.712 4.030 2.324; O 3.424 0.554 1.642; H 4.144 1.214 1.811; H 3.358 0.001 2.435; O -2.246 -2.278 1.979; H -2.405 -2.783 1.167; H -2.807 -1.470 1.895; O -3.401 0.222 1.885; H -4.337 0.468 1.858; H -2.961 0.708 1.141; O 5.202 2.606 1.823; H 4.727 3.107 1.117; H 6.074 2.407 1.449; O 4.567 1.937 -2.108; H 4.198 1.087 -1.770; H 4.293 2.600 -1.437; O 3.219 3.037 -4.186; H 3.773 2.606 -3.482; H 3.643 3.888 -4.373"}], "notes_on_the_results": {"doubts": ["[Cu(C₂H₄N₄)(H₂O)₂]⁺: In a cluster with outer waters: It has an imaginary wavenumber of 101i cm⁻¹, which was counted as real, so it may not be a minimum."]}, "run_times": ["a search by a learned potential (OrbMol-v2, with a cheap continuum), with single points by B3LYP-D4 in C-PCM water in PySCF, 3 runs (3 to 16 atoms): 18 to 95 s each on 8 vCPUs (AMD EPYC).", "relaxation of the likeliest forms by B3LYP-D4 in C-PCM water, in PySCF, 3 runs (3 to 13 atoms): 17 to 305 s each on 4 vCPUs (AMD EPYC).", "a search by a learned potential (OrbMol-v2, with a cheap continuum), with single points and forces by B3LYP-D4 in C-PCM water in PySCF, 2 runs (13 to 20 atoms): 83 to 742 s each on 8 vCPUs (AMD EPYC, Intel Xeon).", "vibrations by B3LYP-D4 in C-PCM water, in PySCF, 6 runs (3 to 13 atoms): 5 to 208 s each on 4 vCPUs (AMD EPYC, Intel Xeon).", "def2-TZVPD single points in PySCF, in four functionals in SMD water, and in ωB97M-V also in C-PCM and a vacuum, 10 runs (3 to 20 atoms): 11 to 665 s each on 4 vCPUs (AMD EPYC).", "a search of outer waters by a learned potential (OrbMol-v2, with a cheap continuum), 13 runs (46 to 56 atoms): 559 to 1,272 s each on 32 vCPUs (AMD EPYC, Intel Xeon).", "relaxation with outer waters by B3LYP-D4 in C-PCM water, in PySCF, 13 runs (46 to 56 atoms): 310 to 1,392 s each on 16 vCPUs (AMD EPYC, Intel Xeon).", "def2-TZVPD single points in PySCF, in three functionals in SMD water, 12 runs (46 to 53 atoms): 475 to 1,394 s each on 16 vCPUs (AMD EPYC, Intel Xeon).", "vibrations with outer waters by B3LYP-D4 in C-PCM water, in PySCF, 9 runs (46 to 56 atoms): 1,102 to 2,773 s each on 32 vCPUs (AMD EPYC, Intel Xeon).", "relaxation of the likeliest forms by B3LYP-D4 in C-PCM water, in PySCF (20 atoms): 474 s on 8 vCPUs (AMD EPYC).", "vibrations by B3LYP-D4 in C-PCM water, in PySCF, 3 runs (14 to 17 atoms): 167 to 270 s each on 16 vCPUs (AMD EPYC).", "a search for forms with more bound waters by a learned potential (OrbMol-v2, with a cheap continuum), with single points by B3LYP-D4 in C-PCM water in PySCF (20 atoms): 86 s on 8 vCPUs (AMD EPYC).", "def2-TZVPD single points in PySCF, in three functionals in SMD water (56 atoms): 863 s on 32 vCPUs (Intel Xeon)."]}